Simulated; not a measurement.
{"formula": "Pb4SBr6", "space_group": "Cm", "property": "band gap", "method": {"name": "HSE06, without phonons or spin–orbit coupling, but for the values that name the coupling", "program": "dft", "known_error": "In our tests on ten halides of Tl or Pb, HSE06 without spin–orbit coupling missed the measured gap by 0.3 eV on average, either way."}, "notes": ["The change that spin–orbit coupling makes to the gap is from HSE06 made self-consistent with it.", "In our tests on five halides of Tl or Pb, HSE06's gap with the coupling was 0.4 to 1.0 eV narrower than the measured one.", "Coordinates of k are in the reciprocal axes of the conventional cell."], "values": {"band_gap_eV": 2.87, "gap_type": "indirect", "valence_top_at": "zone-boundary point k = (1, 0, −0.5)", "conduction_bottom_at": "zone-boundary point k = (0, 0, 0.5)", "least_direct_gap_eV": 3.01, "least_direct_gap_at": "zone-boundary point k = (0, 0, 0.5)", "band_gap_with_spin_orbit_eV": 2.5, "least_direct_gap_with_spin_orbit_eV": 2.62}, "structure": {"cell": {"a": 18.434, "b": 4.261, "c": 9.864, "beta": 119.98}, "sites": [["Pb", "2a", 0, 0, 0], ["Pb", "2a", 0.2341, 0, 0.5124], ["Pb", "2a", 0.4965, 0, 0.5158], ["Pb", "2a", 0.7419, 0, 0.9588], ["S", "2a", 0.7134, 0, 0.6636], ["Br", "2a", 0.0445, 0, 0.3503], ["Br", "2a", 0.098, 0, 0.8077], ["Br", "2a", 0.3737, 0, 0.059], ["Br", "2a", 0.422, 0, 0.7424], ["Br", "2a", 0.6305, 0, 0.1557], ["Br", "2a", 0.8604, 0, 0.3912]], "relaxed_in": "r²SCAN+rVV10", "starting_structure": "a calculated one from the Alexandria database"}, "ground_state": {"method": "r²SCAN+rVV10", "program": "dft", "energy_above_hull_meV_per_atom": 23, "band_gap_eV": 2.46, "band_gap_with_spin_orbit_eV": 2.09, "magnetic_order": "none"}, "run_times": {"this_property": ["HSE06 single point with band energies, 2 runs (11 atoms, bands at 4 k-points): 20 s (16 k-points) and 25 s (36 k-points) on 16 vCPUs (Intel Xeon).", "HSE06+SOC single point with band energies (11 atoms, 16 k-points, bands at 4 k-points): 3.0 min on 16 vCPUs (Intel Xeon).", "Together these used 60 vCPU-minutes."]}}